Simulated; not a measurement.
{"property": "capture of carriers at a defect's level", "host": "β-Ga₂O₃", "formula": "Ga2O3", "space_group": "C2/m", "defect": "Al on a site of Ga next to C on a site of O", "symbol": "Al_Ga–C_O", "level": "(+1/0)", "lies_on": "site 2 of Ga's 2 kinds (6 O at a mean 2.00 Å in the crystal) and site 3 of O's 3 kinds (3 Ga at a mean 1.87 Å in the crystal)", "series": ["Capture at the levels of Al_Ga–C_O in β-Ga₂O₃", "Capture at the (+1/0) level of Al_Ga in β-Ga₂O₃, alone and with a neighbouring defect", "Capture at the (+1/0) level of C_O in β-Ga₂O₃, alone and with a neighbouring defect"], "method": "Every value is calculated by DFT, and not measured, in our plane-wave PAW DFT code. Each is under its method's name: the screened hybrid HSE06; DD-r²SCAN, which is r²SCAN with a share of 1/ε∞ = 0.265 of unscreened exact exchange; the middle-range hybrid HISS; or plain r²SCAN, whose gap is too narrow. The cell has 170 sites, on r²SCAN's lattice, with one mean-value k-point and smooth cutoffs centred on 510 eV (HSE06 and HISS) and 540 eV (DD-r²SCAN and r²SCAN). Each charge's start came from a search of many sites, shapes and spins in r²SCAN and HSE06, on an earlier build. HSE06 relaxed those starts. To find two states that a downhill path joins, one charge's structure is then given the other charge and relaxed. Each method relaxed both states at those spins, and followed each along the line through the minima, with closed shells kept unpolarised. Lower electronic states were searched for at both minima's structures, and not at the other points. The points take a looser SCF tolerance than the default, which moved a test's energy by under 0.2 meV. Where the carrier leaves its orbital on the defect, the difference of the two curves is extended as a straight line. Levels have Kumagai and Oba's correction (Phys. Rev. B 89, 195205), and count from that method's own band edges. The ions beyond the cell are added, as a second vibration that a point charge displaces, to the relaxation energies, Huang–Rhys factors, light, barriers and cross-sections. Cross-sections follow Alkauskas, Yan and Van de Walle (Phys. Rev. B 90, 075202), on each method's anharmonic curves. All take HSE06's electron–phonon coupling with the bands within 26 meV of the edge, uncorrected for the cell's charge, and a point charge's Sommerfeld factor at HSE06's harmonic mean mass. That analysis is by our own code. There is no spin–orbit coupling, dispersion term, vibrational entropy or narrowing of the gap by vibrations.", "lab_check": {"result": "This kind missed most of the marks that were set before it was compared with measurements. Only its levels passed. The figures are HSE06's, mostly for Si, Ge and GaN, and no gate oxide or silicon nitride was checked.", "levels": "Passed in HSE06 and DD-r²SCAN, and missed in the other two. 55 of 57 were found, and missed by 0.13 eV on average (10% of the gap), and by up to 0.67. DD-r²SCAN's missed by 0.13, HISS's by 0.18 and r²SCAN's by 0.28. Differences within a host missed by 0.14 eV, which is 90% of their mean size, though those over 0.2 eV had the right sign in 93% of pairs. The only three in oxides (Ga₂O₃ and ZnO) were all about 0.4 eV too shallow (34 to 71% of their depth). HSE06's gaps of GaN and AlN are 8% too narrow, and the other hybrids' 5 to 16% too wide. Oxides' gaps may be further off.", "relaxation_energies": "Missed. 20 were too large by 0.17 eV on average (53% of the measured mean), as an offset and not a factor, and the other hybrids' were larger still. In GaN about 0.07 eV of that comes from how the measured ones are defined. Changes within a host were good to 28%, and those over 0.1 eV had the right sign in 96% of pairs. Ten phonon energies were 37% too low, largely as they leave out the ions beyond the cell.", "light": "Missed. All 16 energies were too low, by 0.45 eV on average (17%; DD-r²SCAN's missed by 12% and HISS's by 11%) and by up to 1.3 in ZnO, though changes over 0.2 eV within a host all had the right sign. Ten widths in GaN were within 11% on average, but their order was unreliable.", "cross_sections": "Missed badly. 30 of 44 got a value. The 16 that release under three times their relaxation energy were off by a median factor of 10, and by up to 10⁵. The other 14 were off by a median factor of about 6,000, and by up to 10¹⁰ or more, nearly all too low, as were all 7 at attractive centres.", "barriers": "Missed. The cross-sections' own had a value for only 11, which missed by 0.02 eV on average, or as much as their size. Of the 16 classical barriers on the curves, 8 were under 0.1 eV, and the rest were 0.12 to 2.3 eV. So a high barrier or a small cross-section here doesn't show that the real capture is slow."}, "known_error": "A random sample, of 69 levels of 25 defects, was repeated in HSE06 in a cell about twice as large, at one k-point. In gaps over 2 eV the levels moved by 0.3% of the gap on average, the relaxation energies by 1.5% of their mean and the barriers by 5% of theirs. In narrower gaps those were 1.3%, 7% and 27%, the last mostly in a few cases. Cross-sections typically moved under twofold, but at worst by over 10⁵ (in Ge). By the later, fuller set of those repeats, about one in nine distances between the minima, and one in seven Huang–Rhys factors, moved by 10% or more. Searching 26 crossings in all coordinates changed their barriers by about 20% of their mean, and lowered 5 by over 0.1 eV. In a small cell, VASP's HSE06 repeated 172 sums of the two relaxation energies to 0.3% of their mean in the wider gaps, and to 0.5% in the narrower. In one more it ended in another electronic state, and was 55% higher. A barrier that rests on an extended curve is rough. Searching 61 defects again, with three times the random moves, found a lower state at 7 of their 183 stable charges (4%).", "definitions": "Q is the mass-weighted distance along the straight line from the higher charge's minimum (x = 0) to the lower's (x = 1). A charge's relaxation energy is its energy at the other's structure above its own minimum. Its phonon energy is from the cell's curvature along Q about that minimum, and its Huang–Rhys factor counts the phonons in its relaxation. A barrier on the curves is the least classical energy at which the two states meet, with the carrier at its band's edge. Tunnelling or a crossing off the line can make a real activation energy far lower, and a repulsive centre's field adds to it. Marcus's is (released − λ)²/4λ, for the mean relaxation energy λ, where the two are within twofold. A capture is inverted if it releases more than the final charge's relaxation energy. Light's energies are vertical ones, between the level and that band's edge. They're given where they lie in the gap and both charges keep the carrier on the defect, and don't show that it glows. A width is at half height, for a Gaussian. It takes one vibration along the line for all those in the cell, and so is narrower than they would give wherever soft and stiff ones both take part. A cross-section is for direct capture by many phonons alone, into one final structure, and is the coefficient over √(3kT/m), with the density-of-states mass. It leaves out capture through excited or hydrogen-like states, other vibrations, Auger capture and light, so a real one can be far larger. The carrier is taken to be in its band, though many oxides trap holes by themselves. A host's atom between the sites, with an empty site beside it, has sometimes just swung aside by about 1 Å, with its bonds whole. A small v is a vacancy.", "notes_with_values_in_HSE06_unless_they_name_another_method": ["In this host HSE06 traps a hole with no defect, about 0.24 eV from its band's edge. So a defect binds one only by as much as its level is deeper than that.", "Some of these results are doubtful; see the notes after them."], "band_gap_eV": {"HSE06": 4.21, "DD-r²SCAN": 5.54, "HISS": 5.39, "r²SCAN": 3.02}, "level_above_valence_band_eV": {"HSE06": 2.23, "DD-r²SCAN": 3.04, "HISS": 2.93, "r²SCAN": 1.41}, "distance_between_the_minima_u½Å": {"HSE06": 2.19, "DD-r²SCAN": 2.24, "HISS": 2.26, "r²SCAN": 2.17}, "longest_move_of_an_atom_Å": {"HSE06": 0.21, "DD-r²SCAN": 0.23, "HISS": 0.23, "r²SCAN": 0.23}, "part_of_each_relaxation_energy_from_ions_beyond_the_cell_eV": 0.3, "states": [{"charge": 1, "net_spin_μB": 1, "structure_in_HSE06": "One Al lies on a 6-fold site of Ga, with 5 O at 1.84 to 2.01 Å and 1 C at 2.32 Å. One C lies 0.75 Å from a 3-fold site of O, with 1 O at 1.45 Å, 2 Ga at 1.96 to 1.97 Å and 1 Al at 2.32 Å. Those two atoms are 2.32 Å apart.", "relaxation_energy_eV": {"HSE06": 1.38, "DD-r²SCAN": 1.52, "HISS": 1.55, "r²SCAN": 1.26}, "phonon_energy_meV": {"HSE06": 44, "DD-r²SCAN": 46, "HISS": 46, "r²SCAN": 44}, "Huang_Rhys_factor": {"HSE06": 28.0, "DD-r²SCAN": 30.0, "HISS": 31.0, "r²SCAN": 26.0}}, {"charge": 0, "net_spin_μB": 0, "structure_in_HSE06": "One Al lies on a 6-fold site of Ga, with 5 O at 1.89 to 2.09 Å and 1 C at 2.00 Å. One C lies 0.60 Å from a 3-fold site of O, with 1 O at 1.61 Å, 2 Ga at 1.93 Å and 1 Al at 2.00 Å. Those two atoms are 2.00 Å apart.", "relaxation_energy_eV": {"HSE06": 1.53, "DD-r²SCAN": 1.66, "HISS": 1.69, "r²SCAN": 1.47}, "phonon_energy_meV": {"HSE06": 49, "DD-r²SCAN": 51, "HISS": 51, "r²SCAN": 48}, "Huang_Rhys_factor": {"HSE06": 29.0, "DD-r²SCAN": 30.0, "HISS": 31.0, "r²SCAN": 28.0}}], "electron_capture": {"reaction": "Al_Ga–C_O(+1) + e⁻ → Al_Ga–C_O(0)", "centre": "attractive", "energy_released_eV": {"HSE06": 1.98, "DD-r²SCAN": 2.5, "HISS": 2.46, "r²SCAN": 1.62}, "barrier_rests_on_an_extended_curve_in": "r²SCAN", "barrier_on_the_curves_eV": {"HSE06": 0.03, "HISS": 0.09, "r²SCAN": 0.0}, "Marcus's_barrier_eV": {"HSE06": 0.05, "DD-r²SCAN": 0.13, "HISS": 0.11, "r²SCAN": 0.01}, "emitted_light_eV": {"HSE06": 0.45, "DD-r²SCAN": 0.85, "HISS": 0.77, "r²SCAN": 0.14}, "absorbed_light_that_frees_the_carrier_eV": {"HSE06": 3.36, "DD-r²SCAN": 4.02, "HISS": 4.01, "r²SCAN": 2.87}, "doubts_on_the_cross_section": "With the coupling at Al_Ga–C_O(+1) instead, HSE06 gives 3e-17 cm². An attractive centre often captures much faster through its hydrogen-like states.", "direct_multiphonon_cross_section_at_300_K_cm²": {"HSE06": 2.5e-15, "DD-r²SCAN": 3.7e-16, "HISS": 6.3e-16, "r²SCAN": 5e-15}, "its_range_among_the_hybrids_in_decades": 0.8, "in_HSE06": {"coupling_eV_per_u½Å": 0.012, "coupling_taken_at": "Al_Ga–C_O(0)", "Sommerfeld_factor_at_300_K": 7.7, "coefficient_at_300_K_cm³_per_s": 5.7e-08, "cross_section_cm²": {"150 K": 4.3e-15, "450 K": 1.9e-15}, "its_activation_energy_near_300_K_eV": -0.02}}, "hole_capture": {"reaction": "Al_Ga–C_O(0) + h⁺ → Al_Ga–C_O(+1)", "centre": "neutral", "energy_released_eV": {"HSE06": 2.23, "DD-r²SCAN": 3.04, "HISS": 2.93, "r²SCAN": 1.41}, "barrier_rests_on_an_extended_curve_in": "HSE06, DD-r²SCAN, HISS and r²SCAN", "barrier_on_the_curves_eV": {"r²SCAN": 0.01}, "Marcus's_barrier_eV": {"HSE06": 0.1, "DD-r²SCAN": 0.33, "HISS": 0.26, "r²SCAN": 0.0}, "emitted_light_eV": {"HSE06": 0.85, "DD-r²SCAN": 1.52, "HISS": 1.38, "r²SCAN": 0.15}, "its_width_at_0_K_eV": {"HSE06": 0.6, "DD-r²SCAN": 0.63, "HISS": 0.65}, "absorbed_light_that_frees_the_carrier_eV": {"HSE06": 3.76, "DD-r²SCAN": 4.69, "HISS": 4.62, "r²SCAN": 2.88}, "doubts_on_the_cross_section": "With the coupling at Al_Ga–C_O(0) instead, HSE06 gives 4.1e-18 cm².", "direct_multiphonon_cross_section_at_300_K_cm²": {"HSE06": 7.4e-17, "DD-r²SCAN": 1.4e-19, "HISS": 9.2e-19, "r²SCAN": 2.8e-15}, "its_range_among_the_hybrids_in_decades": 2.7, "in_HSE06": {"coupling_eV_per_u½Å": 0.012, "coupling_taken_at": "Al_Ga–C_O(+1)", "Sommerfeld_factor_at_300_K": 1.0, "coefficient_at_300_K_cm³_per_s": 4.5e-10, "cross_section_cm²": {"150 K": 6e-17, "450 K": 1.1e-16}, "its_activation_energy_near_300_K_eV": 0.02}}, "agreement_between_methods": {"the_level_lies": {"in the gap's upper half": "HSE06, DD-r²SCAN and HISS", "in the gap's lower half": "r²SCAN"}, "the_lower_barrier_on_the_curves_is": {"the electron's": "HSE06, DD-r²SCAN and HISS", "neither, within 0.05 eV or both too high": "r²SCAN"}, "the_electron's_capture_is": {"inverted": "HSE06, DD-r²SCAN, HISS and r²SCAN"}, "the_hole's_capture_is": {"inverted": "HSE06, DD-r²SCAN, HISS and r²SCAN"}, "range_of_λ_among_the_hybrids_as_percent_of_its_mean": 11}, "atoms_in_HSE06": {"orbital_that_takes_the_carrier": "By Löwdin's projections at x = 0.5 and one k-point, which can make like atoms differ, it has 57% on C1 (mostly p) and 8% on Al1 (mostly p), and 1% on the half of the atoms that is furthest from the defect.", "bonds_and_near_distances_that_change_most_Å_from_+1_to_0": ["Al1–C1 2.316 → 2.002", "O1–C1 1.449 → 1.615", "Ga3–O1 2.285 → 2.176", "O5–Al1 2.003 → 2.084", "O6–Al1 2.010 → 2.087", "O2–Al1 1.840 → 1.908"], "columns": "atom | place at x = 0, in Å from the defect's middle | move to x = 1, in Å | moments at x = 0 and 1, in μB | Bader charges likewise", "nearest_atoms": ["Al1 | 1.15 0.00 -0.17 | -0.13 0.00 0.00 | 0.09 0.00 | 2.56 2.55", "C1 | -1.15 0.00 0.17 | 0.17 0.00 -0.13 | 0.54 0.00 | -0.50 -1.06", "O1 | -1.35 0.00 1.60 | -0.02 0.00 0.00 | 0.08 0.00 | -1.24 -1.20", "O2 | 2.89 -0.01 0.42 | -0.06 0.00 0.02 | 0.00 0.00 | -1.46 -1.44", "O3 | 1.21 1.43 -1.34 | 0.08 0.03 -0.01 | 0.02 0.00 | -1.46 -1.45", "O4 | 1.21 -1.43 -1.34 | 0.07 -0.03 0.00 | 0.01 0.00 | -1.45 -1.45", "Ga1 | -1.91 1.56 -0.75 | 0.01 -0.07 -0.01 | 0.04 0.00 | 1.81 1.76", "Ga2 | -1.90 -1.56 -0.76 | 0.01 0.07 -0.01 | 0.04 0.00 | 1.81 1.76", "O5 | 0.88 -1.48 1.16 | 0.02 -0.09 0.05 | 0.03 0.00 | -1.41 -1.40", "O6 | 0.87 1.47 1.17 | 0.02 0.09 0.05 | 0.03 0.00 | -1.41 -1.40", "Ga3 | -3.62 0.01 1.81 | 0.09 0.00 -0.03 | 0.01 0.00 | 2.03 2.03"]}, "curves_in_HSE06": {"columns": "x | Q in u½Å | the cell's energy in eV above its own minimum, of Al_Ga–C_O(+1) | of Al_Ga–C_O(0). Brackets mark a point that the curve leaves out, as one charge's electrons are changing their state there or before it, and a dash one that wasn't obtained.", "points": ["-1.50 | -3.28 | 2.595 | –", "-1.10 | -2.42 | 1.403 | (4.363)", "-0.73 | -1.60 | 0.605 | (3.319)", "-0.36 | -0.78 | 0.144 | 2.201", "0.00 | 0.00 | 0.000 | 1.237", "0.25 | 0.55 | 0.069 | 0.713", "0.50 | 1.10 | 0.273 | 0.325", "0.75 | 1.64 | 0.610 | 0.084", "1.00 | 2.19 | 1.079 | 0.000", "1.33 | 2.91 | (1.709) | 0.155", "1.63 | 3.58 | – | 0.622", "1.93 | 4.23 | – | 1.429", "2.22 | 4.87 | – | 2.638"]}, "host_crystal": {"primitive_cell_Å": ["0.0000 3.0398 0.0000", "-1.3888 0.0000 5.6410", "6.1283 -1.5199 0.0022"], "supercell_matrix": [[-2, -2, -1], [-4, 1, 0], [1, -1, -2]], "nearest_image_Å": 12.6, "means_over_directions_in_r²SCAN": {"optical_permittivity": 3.78, "static_permittivity": 11.0, "mean_longitudinal_optical_phonon_meV": 80}, "masses_of_one_band_and_valley_in_HSE06": {"electron": {"density_of_states": 0.27, "harmonic_mean": 0.27}, "hole": {"density_of_states": 3.7, "harmonic_mean": 3.6}}}, "notes_on_the_results": {"notes_with_values_in_HSE06_unless_they_name_another_method": ["Al_Ga–C_O(+1) is never the lowest charge if another defect of the same atoms counts at +2 (a negative U), by at least 0.23 eV: +2 and 0 are equal at 2.45 eV from the valence band's edge, though their lowest states and its own aren't all on one kind of site.", "In the search for starts this pair at +1 and 0 lay above its separated parts at every Fermi level, so there it isn't bound, and would last only while they can't move."]}, "run_times": ["HSE06 relaxation and search for lower electronic states in our DFT code, 3 runs (170 atoms): 20 to 30 s each on one H100.", "HSE06 in our DFT code: both charges' relaxations, the points of both curves, and the searches for lower electronic states (170 atoms): 186 s on one H100.", "HSE06 relaxation of the perfect supercell, and band edges in the primitive cell, in our DFT code (170 atoms): 19 s on one H200.", "HSE06 electron–phonon couplings with the band edges in our DFT code (170 atoms): 175 s on one H100.", "DD-r²SCAN in our DFT code: both charges' relaxations, the points of both curves, and the searches for lower electronic states (170 atoms): 280 s on one H100.", "DD-r²SCAN relaxation of the perfect supercell, and band edges in the primitive cell, in our DFT code (170 atoms): 17 s on one H200.", "HISS in our DFT code: both charges' relaxations, the points of both curves, and the searches for lower electronic states (170 atoms): 304 s on one H100.", "HISS relaxation of the perfect supercell, and band edges in the primitive cell, in our DFT code (170 atoms): 51 s on one H200.", "r²SCAN in our DFT code: both charges' relaxations, the points of both curves, and the searches for lower electronic states (170 atoms): 1,061 s on 32 vCPUs (AMD EPYC 9755).", "r²SCAN relaxation of the perfect supercell, and band edges in the primitive cell, in our DFT code (170 atoms): 20 s on 32 vCPUs (AMD EPYC)."]}